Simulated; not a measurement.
{"formula": "Ac5TlAl5", "space_group": "P-6m2", "property": "optical response and colour of a metal", "method": {"name": "r²SCAN", "program": "dft", "known_error": "In our tests on 21 metals, its reflectance near 633 nm missed the measured one by 4 percentage points in the median, but by 19 to 28 in copper, TiN and AuAl₂, and in an earlier test by 38 in VN."}, "notes": ["The spectrum is that of independent particles, without local fields or spin–orbit coupling. The free electrons' damping isn't calculated, but taken as 0.1 eV. The transitions between bands are smeared by 0.1 eV, and their lifetimes, which would smooth peaks and dips, are left out.", "A reflectance is a flat surface's at normal incidence, and the colour is that of its mirror reflection in daylight. They and ε are means over polarisations. The film is free-standing and has that mean ε, and the sunlight is AM1.5G. The sphere is far smaller than the wavelength, and a value for a range is a mean over photon energy.", "The lowest plasmon is taken as the first energy at which ε₁ rises through zero with an ε₂ under 2, or under 5 if that zero is sharp. The strongest peak of energy loss can lie far higher. Over 8 eV ε₁ often grazes zero, so the plasmon can be many eV wide, and another zero could have counted. Its energy hasn't been tested against measurement."], "values": {"unscreened_plasma_energy_of_free_electrons_eV": 2.33, "polarisation_of_plasmon_and_onset": "none, as they are those of the mean ε", "lowest_plasmon_eV": 11.28, "interband_onset_eV": null, "reflectance_percent": {"450 nm": 60, "550 nm": 60, "633 nm": 60, "650 nm": 60}, "permittivity_at_633_nm": {"ε1": -2.1, "ε2": 28}, "interband_ε2": {"0.5 eV": 61, "0.75 eV": 52, "1 eV": 44, "1.25 eV": 41, "1.5 eV": 34, "2 eV": 27, "3 eV": 18, "5 eV": 3.8}, "plasmonic_quality_−ε1/ε2_at_633_nm": 0.07, "colour_CIELAB": {"L*": 82, "a*": 0, "b*": 0, "C*": 1}, "sunlight_absorbed_by_an_opaque_piece_percent": 38, "daylight_through_a_10_nm_film_percent": 17, "width_of_hyperbolic_range_eV": 0.0, "absorption_of_a_small_sphere_in_water_um2_per_um3": {"400 to 700 nm": 12, "700 to 1350 nm": 3.9}, "mean_interband_ε2_from_800_to_2500_nm": 45}, "structure": {"cell": {"a": 5.868, "c": 10.853}, "sites": [["Ac", "1a", 0, 0, 0], ["Ac", "2h", "1/3", "2/3", 0.3242], ["Ac", "2i", "2/3", "1/3", 0.2059], ["Tl", "1c", "1/3", "2/3", 0], ["Al", "2g", 0, 0, 0.3025], ["Al", "3k", 0.826, 0.174, 0.5]], "relaxed_in": "r²SCAN", "starting_structure": "a guess, made by putting other elements into another crystal's structure, and relaxing or resizing it with learned potentials"}, "ground_state": {"method": "r²SCAN", "program": "dft", "energy_above_hull_meV_per_atom": 25, "magnetic_order": "none"}, "notes_on_the_results": {"notes": ["The mean ε₁ first rises through zero at 0.24 eV, but with an ε₂ of 145 that is too damped to count as a plasmon. The lowest zero that is sharp, or has little loss, is the plasmon at 11.28 eV.", "The mean ε₂ of the transitions between bands is already over 1 at 0.3 eV, the lowest energy that is looked at, so no onset is given. A clear window, in which it stays under 1 just above the plasmon, is looked for only where the plasmon lies under 5 eV.", "At 633 nm, depending on the polarisation, it reflects 61% across c and 59% along c, a contrast of 2 points.", "The absorption of a small sphere of it in water has no strong, clear peak between 0.5 and 5 eV, but rises to 112 μm² per μm³ by 5 eV. The sphere's plasmon needs ε₁ near −3.5 and a small ε₂.", "From 0.3 eV, the lowest energy that is looked at, to 0.61 eV, ε₁ is negative for one polarisation and positive for another, and that is the widest of several such stretches. But to count as hyperbolic it has to be larger in size than ε₂ in both, and no such range is 0.05 eV wide. Within that stretch it comes nearest at 0.51 eV, where ε is 11 + 64i across c and −11 + 63i along c."]}, "run_times": {"this_property": ["r²SCAN single point with independent-particle optics (11 atoms, 256 k-points, 148 empty bands, k·p interpolation between the k-points): 52 min on 16 vCPUs (Intel Xeon)."]}}